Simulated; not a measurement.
{"formula": "Mo5Ge3", "space_group": "P6_3/mcm", "property": "relaxed structure and ground state", "method": {"name": "revPBE", "program": "dft", "in_general": "The crystal is relaxed with density functional theory in a plane-wave PAW code, using revPBE, a GGA functional, with spin. DFT starts from a learned potential's guess (PET-MAD or PET-OMat) where that lies near the starting structure, and from the starting structure too where the guess goes far. A few collinear magnetic orders are tried wherever a moment survives, and the relaxation keeps the starting symmetry unless such an order lowers it. All this is at 0 K, for perfectly ordered crystals, without zero-point energy, spin–orbit coupling, a Hubbard U or long-range dispersion forces."}, "values": {"volume_Å3_per_atom": 15.63, "density_g_per_cm3": 9.27, "formation_energy_eV_per_atom": 0.005, "band_gap_eV": 0.0, "magnetic_order": "none"}, "structure": {"cell": {"a": 7.479, "c": 5.162}, "sites": [["Mo", "4d", "1/3", "2/3", 0], ["Mo", "6g", 0.2307, 0, 0.25], ["Ge", "6g", 0.6057, 0, 0.25]], "relaxed_in": "revPBE", "starting_structure": "a calculated one from the Materials Project", "before_relaxation": {"space_group": "P6_3/mcm", "cell": {"a": 7.478, "c": 5.129}, "sites": [["Mo", "4d", "1/3", "2/3", 0], ["Mo", "6g", 0.2328, 0, 0.25], ["Ge", "6g", 0.6074, 0, 0.25]]}}, "notes_on_the_results": {"notes": ["Relaxed Mo₅Ge₃: space group P6_3/mcm, 16 atoms in the primitive cell, 15.63 Å³ per atom, 9.27 g/cm³", "Neighbours: Mo1 has 8 Mo (2 at 2.58 and 6 at 3.22 Å) and 6 Ge at 2.64 Å. Mo2 has 5 Ge (2 at 2.57, 1 at 2.80 and 2 at 2.86 Å) and 10 Mo (2 at 2.99, 4 at 3.10 and 4 at 3.22 Å). Ge has 9 Mo at 2.57 to 2.86 Å and 2 Ge at 3.03 Å.", "Formation energy: 0.005 eV per atom, from bcc Mo (space group Im-3m) and Ge (space group Fd-3m).", "Magnetism: no moments. No lower state came from starting with parallel or opposed spins.", "Band gap (revPBE): none, so it is a metal. The density of states at the Fermi level, averaged over about 0.1 eV, is 0.98 per eV per atom."]}, "run_times": {"this_calculation": ["The learned potential PET-MAD, first guess at the structure, which DFT may not use (16 atoms): 16 s on 4 vCPUs (Intel Xeon).", "revPBE single point, 14 runs (16 atoms): from 8 s (175 k-points, light settings) to 47 s (175 k-points, spin-polarised, light settings) on 4 vCPUs, summing to 4.8 min.", "revPBE single point, 5 runs (spin-polarised, light settings): from 13 s (16 atoms, 175 k-points) to 22 s (32 atoms, 126 k-points) on 16 vCPUs (AMD EPYC), summing to 80 s.", "revPBE relaxation (16 atoms, 200 k-points, 5 steps): 14 s on 4 vCPUs (AMD EPYC).", "revPBE single point with band energies (16 atoms, 216 k-points, bands at 104 k-points): 8 s on 16 vCPUs (AMD EPYC).", "Together these used 45 vCPU-minutes."]}}